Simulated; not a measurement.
{"formula": "Y2NiAg", "space_group": "Amm2", "property": "optical response and colour of a metal", "method": {"name": "r²SCAN", "program": "dft", "known_error": "In our tests on 21 metals, its reflectance near 633 nm missed the measured one by 4 percentage points in the median, but by 19 to 28 in copper, TiN and AuAl₂, and in an earlier test by 38 in VN."}, "notes": ["The spectrum is that of independent particles, without local fields or spin–orbit coupling. The free electrons' damping isn't calculated, but taken as 0.1 eV. The transitions between bands are smeared by 0.1 eV, and their lifetimes, which would smooth peaks and dips, are left out.", "A reflectance is a flat surface's at normal incidence, and the colour is that of its mirror reflection in daylight. They and ε are means over polarisations. The film is free-standing and has that mean ε, and the sunlight is AM1.5G. The sphere is far smaller than the wavelength, and a value for a range is a mean over photon energy.", "r²SCAN puts the filled d bands of Ag too high, so any transitions from them begin too low, in a true metal by some tenths of an eV.", "The lowest plasmon is taken as the first energy at which ε₁ rises through zero with an ε₂ under 2, or under 5 if that zero is sharp. The strongest peak of energy loss can lie far higher. Over 8 eV ε₁ often grazes zero, so the plasmon can be many eV wide, and another zero could have counted. Its energy hasn't been tested against measurement."], "structure": {"cell": {"a": 4.535, "b": 3.779, "c": 10.44}, "sites": [["Y", "2a", 0, 0, 0], ["Y", "2b", 0.5, 0, 0.2792], ["Ni", "2a", 0, 0, 0.718], ["Ag", "2b", 0.5, 0, 0.5646]], "relaxed_in": "r²SCAN", "starting_structure": "a calculated one from the Alexandria database"}, "values": {"unscreened_plasma_energy_of_free_electrons_eV": 3.99, "least_unscreened_plasma_energy_over_polarisations_eV": 3.16, "polarisation_of_plasmon_and_onset": "along a", "lowest_plasmon_eV": 12.0, "interband_onset_eV": null, "reflectance_percent": {"450 nm": 51, "550 nm": 59, "633 nm": 57, "650 nm": 57}, "permittivity_at_633_nm": {"ε1": -5.0, "ε2": 18}, "interband_ε2": {"0.5 eV": 53, "0.75 eV": 57, "1 eV": 33, "1.25 eV": 26, "1.5 eV": 20, "2 eV": 17, "3 eV": 8.9, "5 eV": 4.5}, "plasmonic_quality_−ε1/ε2_at_633_nm": 0.28, "colour_CIELAB": {"L*": 81, "a*": -2, "b*": 6, "C*": 7}, "sunlight_absorbed_by_an_opaque_piece_percent": 39, "daylight_through_a_10_nm_film_percent": 30, "width_of_hyperbolic_range_eV": 0.0, "absorption_of_a_small_sphere_in_water_um2_per_um3": {"400 to 700 nm": 23, "700 to 1350 nm": 6.3}, "mean_interband_ε2_from_800_to_2500_nm": 37}, "ground_state": {"method": "r²SCAN", "program": "dft", "energy_above_hull_meV_per_atom": 58, "magnetic_order": "none"}, "notes_on_the_results": {"notes": ["The free electrons' plasma energy is 3.99 eV (4.5 along a, 4.1 along b and 3.2 along c). The plasmon is given for light polarised along a, where the crystal conducts best. That polarisation's ε₁ first rises through zero at 3.61 eV, but with an ε₂ of 6.9 that is too damped to count as a plasmon. The lowest zero that is sharp, or has little loss, is the plasmon at 12.00 eV.", "For light polarised along a, the ε₂ of the transitions between bands is already over 1 at 0.3 eV, the lowest energy that is looked at, so no onset is given. A clear window, in which it stays under 1 just above the plasmon, is looked for only where the plasmon lies under 5 eV.", "At 633 nm, by axis, ε is −2.5 + 12i along a, −6.2 + 18i along b and −6.3 + 23i along c. Depending on the polarisation, it reflects 50% along a, 59% along b and 61% along c, a contrast of 11 points.", "The absorption of a small sphere of it in water has no strong, clear peak between 0.5 and 5 eV, but rises to 82 μm² per μm³ by 5 eV. The sphere's plasmon needs ε₁ near −3.5 and a small ε₂.", "From 5.65 eV to 6.85 eV, ε₁ is negative for one polarisation and positive for another, and that is the widest of several such stretches. But to count as hyperbolic it has to be larger in size than ε₂ in both, and no such range is 0.05 eV wide. Within that stretch it comes nearest at 6.47 eV, where ε is 1.6 + 4.1i along a, −0.36 + 3.9i along b and −1.4 + 3.6i along c."]}, "run_times": {"this_property": ["r²SCAN single point with independent-particle optics (4 atoms, 756 k-points, 378-point k-mesh for the optics, 72 bands, k·p interpolation between the k-points): 86 s on 4 vCPUs (Intel Xeon)."]}}